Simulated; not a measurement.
{"formula": "Bi2Ir2O7", "space_group": "Fd-3m", "property": "phonon spectrum", "method": {"name": "harmonic phonons by finite displacements in r²SCAN", "program": "Our DFT code for the forces and phonopy 4.13 for the interpolation, with our own scripts for the force constants and sums", "known_error": "In our tests of r²SCAN, 11 of 136 crystals with a measured structure had an imaginary mode, and in 7 crystals whose lowest mode was at 20i to 73i cm⁻¹, VASP's lay within 9 cm⁻¹ of it."}, "notes": ["The force constants are from frozen waves at 3 distinct wavevectors, on a superlattice that is at least 14 Å across. The softest waves were calculated again with more k-points.", "The electrons are smeared by 0.15 eV, which weakens any anomaly that comes from the Fermi surface.", "The zone's boundary is listed only where a wave doubles the cell.", "In a metal an imaginary mode can depend on the functional: in our test on a compound without moments, one of about 70i cm⁻¹ in r²SCAN was a real 75 in PBEsol.", "The k-points can move a metal's low modes far: in our tests a denser mesh raised one by half in one metal, and made a large imaginary one real in another.", "The dispersion's lines are in the reciprocal axes of the conventional cell, and run from Γ up to the wave that doubles the primitive cell. A point with * is interpolated, which is least sure for the lowest branches, and can make a real mode imaginary.", "A negative frequency is an imaginary one.", "The vibrations are calculated without spin–orbit coupling, which can shift them with such heavy atoms."], "caution": "Some of these results are doubtful; see the notes after them.", "values": {"has_imaginary_modes": true, "most_imaginary_frequency_cm-1": -15, "most_imaginary_at": "L", "highest_frequency_cm-1": 656, "optical_frequencies_at_gamma_cm-1": [10, 10, 10, 72, 72, 72, 76, 76, 109, 109, 109, 175, 175, 175, 189, 189, 192, 192, 192, 198, 232, 245, 245, 245, 270, 270, 270, 318, 318, 318, 339, 339, 339, 375, 375, 375, 384, 384, 424, 424, 424, 463, 474, 474, 474, 475, 475, 479, 498, 498, 498, 592, 592, 592, 615, 615, 615, 635, 635, 635, 654, 654, 654], "frequencies_at_zone_boundary_cm-1": {"L": [-15, 42, 42, 60, 60, 78, 78, 95, 100, 100, 106, 106, 129, 139, 139, 141, 165, 165, 165, 175, 193, 193, 202, 208, 238, 238, 255, 256, 256, 273, 309, 309, 335, 350, 361, 361, 364, 364, 371, 371, 385, 400, 405, 405, 422, 436, 436, 468, 468, 471, 471, 514, 514, 520, 596, 596, 619, 626, 634, 634, 636, 636, 642, 645, 654, 654], "X": [22, 22, 65, 65, 72, 72, 90, 90, 99, 99, 122, 122, 125, 125, 155, 155, 161, 161, 162, 162, 173, 173, 205, 205, 219, 219, 265, 265, 298, 298, 323, 323, 323, 323, 324, 324, 350, 350, 387, 387, 395, 395, 415, 415, 415, 415, 446, 446, 454, 454, 498, 498, 524, 524, 601, 601, 630, 630, 632, 632, 639, 639, 640, 640, 654, 654]}, "dispersion_cm-1": {"(ζ, 0, 0)": {"ζ = 0": [0, 0, 0, 10, 10, 10, 72, 72, 72, 76, 76, 109, 109, 109, 175, 175, 175, 189, 189, 192, 192, 192, 198, 232, 245, 245, 245, 270, 270, 270, 318, 318, 318, 339, 339, 339, 375, 375, 375, 384, 384, 424, 424, 424, 463, 474, 474, 474, 475, 475, 479, 498, 498, 498, 592, 592, 592, 615, 615, 615, 635, 635, 635, 654, 654, 654], "ζ = 1/2*": [22, 22, 40, 44, 44, 75, 77, 88, 88, 89, 103, 105, 105, 130, 155, 155, 168, 178, 181, 182, 182, 197, 197, 219, 243, 243, 254, 254, 276, 303, 316, 317, 317, 327, 338, 338, 354, 369, 379, 379, 386, 390, 421, 421, 442, 450, 454, 461, 461, 471, 498, 498, 508, 520, 597, 597, 604, 621, 624, 624, 635, 639, 639, 650, 656, 656], "ζ = 1": [22, 22, 65, 65, 72, 72, 90, 90, 99, 99, 122, 122, 125, 125, 155, 155, 161, 161, 162, 162, 173, 173, 205, 205, 219, 219, 265, 265, 298, 298, 323, 323, 323, 323, 324, 324, 350, 350, 387, 387, 395, 395, 415, 415, 415, 415, 446, 446, 454, 454, 498, 498, 524, 524, 601, 601, 630, 630, 632, 632, 639, 639, 640, 640, 654, 654]}, "(ζ, ζ, 0)": {"ζ = 0": [0, 0, 0, 10, 10, 10, 72, 72, 72, 76, 76, 109, 109, 109, 175, 175, 175, 189, 189, 192, 192, 192, 198, 232, 245, 245, 245, 270, 270, 270, 318, 318, 318, 339, 339, 339, 375, 375, 375, 384, 384, 424, 424, 424, 463, 474, 474, 474, 475, 475, 479, 498, 498, 498, 592, 592, 592, 615, 615, 615, 635, 635, 635, 654, 654, 654], "ζ = 1/2*": [18, 37, 50, 55, 56, 71, 86, 90, 93, 100, 109, 109, 120, 140, 145, 148, 152, 160, 176, 181, 187, 190, 196, 209, 247, 247, 256, 258, 270, 293, 298, 298, 334, 345, 347, 361, 362, 363, 368, 377, 385, 386, 405, 414, 431, 436, 439, 453, 461, 471, 496, 513, 513, 516, 595, 602, 616, 622, 628, 634, 636, 640, 640, 646, 655, 656], "ζ = 1": [22, 22, 65, 65, 72, 72, 90, 90, 99, 99, 122, 122, 125, 125, 155, 155, 161, 161, 162, 162, 173, 173, 205, 205, 219, 219, 265, 265, 298, 298, 323, 323, 323, 323, 324, 324, 350, 350, 387, 387, 395, 395, 415, 415, 415, 415, 446, 446, 454, 454, 498, 498, 524, 524, 601, 601, 630, 630, 632, 632, 639, 639, 640, 640, 654, 654]}, "(ζ, ζ, ζ)": {"ζ = 0": [0, 0, 0, 10, 10, 10, 72, 72, 72, 76, 76, 109, 109, 109, 175, 175, 175, 189, 189, 192, 192, 192, 198, 232, 245, 245, 245, 270, 270, 270, 318, 318, 318, 339, 339, 339, 375, 375, 375, 384, 384, 424, 424, 424, 463, 474, 474, 474, 475, 475, 479, 498, 498, 498, 592, 592, 592, 615, 615, 615, 635, 635, 635, 654, 654, 654], "ζ = 1/4*": [-7, 32, 32, 37, 37, 71, 78, 78, 82, 82, 98, 109, 109, 121, 159, 159, 170, 179, 179, 189, 192, 192, 199, 222, 247, 247, 258, 258, 262, 285, 305, 316, 316, 337, 345, 345, 368, 368, 379, 381, 381, 413, 413, 415, 435, 455, 455, 472, 472, 474, 484, 509, 510, 510, 594, 594, 606, 617, 623, 623, 636, 636, 639, 653, 655, 655], "ζ = 1/2": [-15, 42, 42, 60, 60, 78, 78, 95, 100, 100, 106, 106, 129, 139, 139, 141, 165, 165, 165, 175, 193, 193, 202, 208, 238, 238, 255, 256, 256, 273, 309, 309, 335, 350, 361, 361, 364, 364, 371, 371, 385, 400, 405, 405, 422, 436, 436, 468, 468, 471, 471, 514, 514, 520, 596, 596, 619, 626, 634, 634, 636, 636, 642, 645, 654, 654]}}, "density_of_states": {"bin_width_cm-1": 40, "percent_of_modes": [3, 7, 9, 7, 9, 3, 7, 4, 7, 8, 6, 6, 5, 1, 2, 10, 6], "percent_imaginary": 0.1}, "mean_frequency_cm-1": null, "zero_point_energy_meV_per_atom": null, "vibrational_entropy_J_per_K_mol_atoms": null, "isochoric_heat_capacity_J_per_K_mol_atoms": null}, "structure": {"origin_choice": 2, "cell": {"a": 10.334}, "sites": [["Bi", "16c", 0, 0, 0], ["Ir", "16d", 0.5, 0.5, 0.5], ["O", "8a", 0.125, 0.125, 0.125], ["O", "48f", 0.4191, 0.125, 0.125]], "relaxed_in": "r²SCAN", "starting_structure": "a calculated one from the Materials Project"}, "ground_state": {"method": "r²SCAN", "program": "our DFT code", "energy_above_hull_meV_per_atom": 0, "magnetic_order": "none"}, "notes_on_the_results": {"notes": ["There are imaginary modes at 1 of the 3 wavevectors that were calculated. The lowest calculated mode is 15i cm⁻¹ at L. It has 99% of its kinetic energy on Bi, and moves the atoms mostly across the wavevector. Bi moves furthest. So the crystal, as calculated, would probably distort at 0 K, unless zero-point motion prevents it. Heat can make such a structure stable, which harmonic phonons can't show.", "The sums over the modes don't count as values, since they need every mode to be real. With every imaginary mode, which is 0.1% of all, taken as a real one of the same size, the sums over the zone give a mean frequency of 330 cm⁻¹, a zero-point energy of 61.4 meV per atom, and at 298 K an entropy of 22.8 and a heat capacity of 19.6 J/(K·mol of atoms). The lowest gap in the spectrum runs from 525 to 592 cm⁻¹.", "It's calculated as a metal, without LO–TO splitting, so if the real crystal has a gap, the top of each band of modes may be too low."]}, "run_times": {"this_property": ["Our DFT code, r²SCAN single point (22 atoms, 6×6×6 k-mesh): 20 s on 4 vCPUs (AMD EPYC).", "Our DFT code, r²SCAN single point, 28 runs: from 5 s (22 atoms, 8×8×8 k-mesh) to 3.8 min (44 atoms, 256 k-points) on 16 vCPUs (AMD EPYC), summing to 40 min.", "phonopy, phonon spectrum and thermal properties from given force constants (22 atoms): 2 s on 4 vCPUs (Intel Xeon).", "phonopy, phonon density of states from given force constants (22 atoms): 2 s on 4 vCPUs (Intel Xeon).", "phonopy, phonon dispersion from given force constants (22 atoms): 2 s on 4 vCPUs (Intel Xeon).", "Together these used 11 vCPU-hours."]}}